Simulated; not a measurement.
{"formula": "Ca2Rh5GaB2", "space_group": "P4/mbm", "property": "electric field gradients and quadrupole couplings", "method": {"name": "r²SCAN", "program": "dft", "known_error": "In our tests on 74 crystals, 83 quadrupole couplings of various elements lay typically 10% from the measured ones, and within 25% four times in five, though small ones can be far off."}, "notes": ["The gradients are for atoms at rest. Vzz is the tensor's principal value of largest size. A coupling is the size of eQVzz/h, for the isotope's tabulated quadrupole moment Q (Stone, IAEA, INDC(NDS)-0833, 2021). A site's number counts its element's sites in the structure's order."], "caution": "Some of these results are doubtful; see the notes after them.", "values": {"sites": {"Ca": {"Vzz_1e21_V_per_m2": 5.08, "asymmetry": 0.45, "isotope": "43Ca", "quadrupole_coupling_size_MHz": 5.02, "highest_NQR_line_MHz": 1.05}, "Rh1": {"Vzz_1e21_V_per_m2": -6.13, "asymmetry": 0.38}, "Rh2": {"Vzz_1e21_V_per_m2": 2.93, "asymmetry": 0.78}, "Ga": {"Vzz_1e21_V_per_m2": 5.5, "asymmetry": 0.0, "Vzz_axis": "along c (towards a neighbouring Ga)", "isotope": "69Ga", "quadrupole_coupling_size_MHz": 22.7, "highest_NQR_line_MHz": 11.4}, "B": {"Vzz_1e21_V_per_m2": -0.2, "asymmetry": 0.82, "isotope": "11B", "quadrupole_coupling_size_MHz": 0.193, "highest_NQR_line_MHz": 0.107}}}, "structure": {"cell": {"a": 9.619, "c": 2.984}, "sites": [["Ca", "4g", 0.1765, 0.6765, 0], ["Rh", "2c", 0, 0.5, 0.5], ["Rh", "8j", 0.0687, 0.2194, 0.5], ["Ga", "2a", 0, 0, 0], ["B", "4g", 0.3764, 0.8764, 0]], "relaxed_in": "r²SCAN", "starting_structure": "a calculated one from the Alexandria database"}, "ground_state": {"method": "r²SCAN", "program": "dft", "energy_above_hull_meV_per_atom": 3, "magnetic_order": "none"}, "notes_on_the_results": {"notes": ["By Löwdin's projections, Ga's p orbital along the axis of Vzz holds 0.68 electrons, and the two across it 0.85 each on average. These counts move charge from anions to cations, so they compare only between sites with like neighbours, and to about 0.03 electron. In our tests an imbalance of under 0.2 electron followed the gradient poorly.", "At Ca, Rh1, Rh2 and B, a coarser mesh of k-points may change the gradient by up to a quarter, or by 0.04 × 10²¹ V/m² where it is small.", "Where the asymmetry is near 1, Vzz's sign and axis say little."]}, "run_times": {"this_property": ["r²SCAN single point with electric field gradients, 2 runs (20 atoms): 24 s (324 k-points) and 43 s (700 k-points) on 16 vCPUs (Intel Xeon).", "r²SCAN single point (20 atoms, 324 k-points): 29 s on 16 vCPUs (Intel Xeon).", "Together these used 26 vCPU-minutes."]}}